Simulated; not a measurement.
{"formula": "Rb3SiF7", "space_group": "P4/mbm", "property": "lattice thermal conductivity", "of": {"temperature_K": 300}, "method": {"name": "harmonic phonons by finite displacements in r²SCAN", "program": "Our DFT code for the forces and phonopy 4.13 for the interpolation, with our own scripts for the force constants and sums", "known_error": "In our tests of r²SCAN, 11 of 136 crystals with a measured structure had an imaginary mode, and in 7 crystals whose lowest mode was at 20i to 73i cm⁻¹, VASP's lay within 9 cm⁻¹ of it."}, "notes": ["The remaining notes are on the crystal's structure and ground state.", "The gap of a halide in r²SCAN is typically 25 to 35% too narrow, by our tests."], "caution": "Some of these results are doubtful; see the notes after them.", "structure": {"cell": {"a": 7.882, "c": 5.816}, "sites": [["Rb", "2a", 0, 0, 0], ["Rb", "4h", 0.1926, 0.6926, 0.5], ["Si", "2d", 0, 0.5, 0], ["F", "2b", 0, 0, 0.5], ["F", "4g", 0.1519, 0.6519, 0], ["F", "8k", 0.3929, 0.8929, 0.2076]], "relaxed_in": "r²SCAN", "starting_structure": "a measured one from the Crystallography Open Database"}, "values": {"conductivity_W_per_m_K": null}, "ground_state": {"method": "r²SCAN", "program": "our DFT code", "energy_above_hull_meV_per_atom": 0, "magnetic_order": "none"}, "notes_on_the_results": {"notes": ["No conductivity was calculated, since the Boltzmann equation needs every phonon to be real.", "There are imaginary modes at 1 of the 6 wavevectors that were calculated. The lowest calculated mode is 17i cm⁻¹ at M. It has 59% of its kinetic energy on Rb and 41% on F, and moves the atoms mostly perpendicular to c. So the crystal would probably distort at 0 K, unless zero-point motion prevents it. Heat can make such a structure stable, which harmonic phonons can't show."]}, "run_times": {"this_property": ["Our DFT code, r²SCAN single point, 15 runs (22 atoms, 32 k-points): 16 to 22 s each on 4 vCPUs (AMD EPYC), summing to 5.2 min.", "Our DFT code, r²SCAN single point, 38 runs (44 atoms, 16 k-points): 13 to 24 s each on 16 vCPUs (AMD EPYC), summing to 11 min.", "Our DFT code, r²SCAN DFPT permittivity and Born charges with their ground state (22 atoms, 24 k-points, further k-points of its own for the field's response): 16 s on 16 vCPUs (AMD EPYC).", "phonopy, phonon spectrum and thermal properties from given force constants (22 atoms): 4 s on 4 vCPUs (AMD EPYC).", "phonopy, phonon density of states from given force constants (22 atoms): 3 s on 4 vCPUs (AMD EPYC).", "Together these used 3.3 vCPU-hours."]}}